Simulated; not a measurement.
{"formula": "Mg2ZnAs2", "space_group": "Ibam", "property": "band gap", "method": {"name": "HSE06, without phonons or spin–orbit coupling, but for the values that name the coupling", "program": "dft", "known_error": "In our tests on 27 semiconductors to which it gave under 1 eV, HSE06 missed the measured gap by 0.2 eV on average."}, "notes": ["HSE06's band edges were sought on its k-mesh, at points where the ground state's bands lie at or near their edges, and where its own levels pointed to a narrower gap. So a place that symmetry doesn't fix is usually taken from those bands, and is only rough.", "The change that spin–orbit coupling makes to the gap is from HSE06 made self-consistent with it.", "Coordinates of k are in the reciprocal axes of the conventional cell."], "caution": "The crystal's structure or ground state is in some doubt; see the notes after the results.", "values": {"band_gap_eV": 0.31, "gap_type": "indirect", "valence_top_at": "near k = (0, 0.54, 0.27)", "conduction_bottom_at": "near k = (0, 0.16, 0)", "least_direct_gap_eV": 0.39, "least_direct_gap_at": "near k = (0, 0.07, 0)", "band_gap_with_spin_orbit_eV": 0.3, "valence_top_with_spin_orbit_at": "Γ", "least_direct_gap_with_spin_orbit_eV": 0.36}, "structure": {"cell": {"a": 6.477, "b": 11.012, "c": 5.532}, "sites": [["Mg", "8j", 0.1549, 0.368, 0], ["Zn", "4a", 0, 0, 0.25], ["As", "8j", 0.242, 0.1299, 0]], "relaxed_in": "r²SCAN", "starting_structure": "a guess, made by putting other elements into another crystal's structure, and relaxing or resizing it with learned potentials"}, "ground_state": {"method": "r²SCAN", "program": "dft", "energy_above_hull_meV_per_atom": 83, "band_gap_eV": 0.25, "magnetic_order": "none"}, "notes_on_the_results": {"notes": ["The remaining notes are on the crystal's structure and ground state.", "Another structure of this formula, one from the Materials Project in space group P3m1, lies 74 meV per atom below the crystal."]}, "run_times": {"this_property": ["HSE06 single point with band energies, 3 runs (10 atoms, 75 k-points): from 21 s (bands at 8 k-points) to 23 s (bands at 7 k-points) on 16 vCPUs (AMD EPYC), summing to 66 s.", "r²SCAN+SOC single point with band energies (10 atoms, 72 k-points, with a search for the band edges over many further k-points): 9 s on 16 vCPUs (AMD EPYC).", "HSE06+SOC single point with band energies, 3 runs (10 atoms, 75 k-points): from 1.7 min (bands at 3 k-points) to 2.2 min (bands at 8 k-points) on 32 vCPUs (AMD EPYC), summing to 5.9 min.", "Together these used 3.5 vCPU-hours."]}}